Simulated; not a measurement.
{"material": "Au₅Zn₈", "family": "compounds of solder joints and wire bonds", "design": {"compound": "Au5Zn8", "pad": "Au", "solder": "Zn"}, "formula": "Au5Zn8", "started_from": "a measured structure of the plain compound (Wyckoff, The Structure of Crystals, second edition, 1931; Crystallography Open Database 5910022)", "space_group_of_that_start": "I-43m", "method": "r²SCAN, at 0 K, with the cell and atoms relaxed and without spin–orbit coupling", "check_against_measurements": {"summary": "For plain compounds the change of volume passed its check against diffraction, where differences between two missed by 1.6 percentage points (root mean square, 106 crystals), or 2.1 for those of Fe and Co (19). Differences in the heat missed calorimetry's by 11 kJ for each mole of atoms on 44 crystals, and by 9 on 8 of Fe and Co. Young's modulus was compared with measurements on 15, one of them calculated in another structure, while Fe₃Al, tried later, gave no value. The energy above rivals is unchecked.", "properties": {"change of volume": {"bar": "met", "least_change_taken_as_resolved": "2.2 percentage points"}, "heat of reaction": {"bar": "missed, with an error in a change of 11 kJ for each mole of atoms, against a bar of 8 and 27 for predicting no change", "least_change_taken_as_resolved": "11.1 kJ/mol of atoms"}, "Young's modulus": {"bar": "missed, with an error in a ratio of a factor of 1.33, against a bar of 1.22 and 1.58 for predicting no change", "least_change_taken_as_resolved": "34%"}}}, "warnings": "The compound is in the lowest of the ordered structures that were tried, which isn't always the one that is known, and it may form only when hot or under pressure. Most measured compounds of Cu, Ni, Fe and Co give out more heat than is calculated, so a positive heat needn't mean that one doesn't form. The rivals are the elements and a list of binary compounds, calculated in the same way, with no solid solutions or ternary compounds. Phonons aren't tested.", "volume_change_on_forming_from_the_solid_elements_percent": -0.95, "heat_of_formation_kJ_per_mole_of_atoms": -17.74, "energy_above_its_rivals_kJ_per_mole_of_atoms": 1.72, "rivals_lowest_mixture_by_shares_of_the_atoms": {"AuZn": 0.538, "AuZn3": 0.462}, "largest_move_of_an_atom_on_relaxing_angstrom": 0.27, "largest_strain_of_the_cells_shape_percent": 0.0, "passes_the_test_of_stability": true, "test_of_stability": "On relaxing, no atom moves by over 0.6 Å and the cell's shape strains by at most 12%. The crystal also lies at most 5 kJ for each mole of atoms above its rivals, or, if the compound without additives already lies above its own rivals, at most 5 kJ more than that.", "volume_cubic_angstrom_per_atom": 15.476, "density_g_per_cm3": 12.445, "structure_before_relaxing": {"cell_angstrom": [[-4.635, 4.635, 4.635], [4.635, -4.635, 4.635], [4.635, 4.635, -4.635]], "symbols": ["Au", "Au", "Au", "Au", "Au", "Au", "Au", "Au", "Au", "Au", "Zn", "Zn", "Zn", "Zn", "Zn", "Zn", "Zn", "Zn", "Zn", "Zn", "Zn", "Zn", "Zn", "Zn", "Zn", "Zn"], "fractional_positions": [[0.344, 0.344, 0.344], [0.656, 0.0, 0.0], [-0.0, 0.0, 0.656], [-0.0, 0.656, 0.0], [-0.0, 0.3558, 0.3558], [0.6442, 0.0, 0.6442], [0.0, 0.6442, 0.6442], [0.3558, 0.0, 0.3558], [0.6442, 0.6442, 0.0], [0.3558, 0.3558, 0.0], [0.7822, 0.7822, 0.7822], [0.2178, 0.0, 0.0], [-0.0, -0.0, 0.2178], [0.0, 0.2178, 0.0], [0.6506, 0.6506, 0.3744], [0.3494, 0.7238, 0.0], [0.2762, 0.2762, 0.6256], [0.7238, 0.3494, 0.0], [0.3744, 0.6506, 0.6506], [0.0, 0.3494, 0.7238], [0.6256, 0.2762, 0.2762], [-0.0, 0.7238, 0.3494], [0.6506, 0.3744, 0.6506], [0.7238, 0.0, 0.3494], [0.2762, 0.6256, 0.2762], [0.3494, 0.0, 0.7238]]}, "structure_after_relaxing": {"cell_angstrom": [[-4.6508, 4.6508, 4.6508], [4.6508, -4.6508, 4.6508], [4.6508, 4.6508, -4.6508]], "symbols": ["Au", "Au", "Au", "Au", "Au", "Au", "Au", "Au", "Au", "Au", "Zn", "Zn", "Zn", "Zn", "Zn", "Zn", "Zn", "Zn", "Zn", "Zn", "Zn", "Zn", "Zn", "Zn", "Zn", "Zn"], "fractional_positions": [[0.37812, 0.37812, 0.37812], [0.62188, 0.0, 0.0], [-0.0, 0.0, 0.62188], [-0.0, 0.62188, 0.0], [-0.0, 0.35167, 0.35167], [0.64833, 0.0, 0.64833], [-0.0, 0.64833, 0.64833], [0.35167, -0.0, 0.35167], [0.64833, 0.64833, 0.0], [0.35167, 0.35167, -0.0], [0.78609, 0.78609, 0.78609], [0.21391, -0.0, -0.0], [-0.0, -0.0, 0.21391], [-0.0, 0.21391, -0.0], [0.65702, 0.65702, 0.36706], [0.34298, 0.71004, 0.0], [0.28996, 0.28996, 0.63294], [0.71004, 0.34298, 0.0], [0.36706, 0.65702, 0.65702], [-0.0, 0.34298, 0.71004], [0.63294, 0.28996, 0.28996], [0.0, 0.71004, 0.34298], [0.65702, 0.36706, 0.65702], [0.71004, 0.0, 0.34298], [0.28996, 0.63294, 0.28996], [0.34298, 0.0, 0.71004]]}, "hill_moduli_GPa": {"young": 144.6, "bulk": 126.7, "shear": 55.2}, "elastic_constants_in_the_relaxed_structures_axes_GPa": [[190.9, 94.6, 94.6, 0.0, 0.0, -0.0], [94.6, 190.9, 94.6, 0.0, 0.0, -0.0], [94.6, 94.6, 190.9, 0.0, 0.0, -0.0], [0.0, 0.0, 0.0, 60.5, -0.0, -0.0], [0.0, 0.0, 0.0, -0.0, 60.5, 0.0], [-0.0, -0.0, -0.0, -0.0, 0.0, 60.5]], "elasticity": "Voigt order xx, yy, zz, yz, xz, xy, with engineering shears, from stresses under strains of about 1% with the atoms relaxed. The moduli are Hill's means for random grains.", "run_times": ["r²SCAN relaxation of the cell, 2 runs (26 atoms): 135 to 158 s each on 16 vCPUs (AMD EPYC, Intel Xeon).", "r²SCAN relaxation in a strained cell, 3 runs (26 atoms): 261 to 500 s each on 16 vCPUs (AMD EPYC).", "r²SCAN bands in the DFT code (26 atoms): 22 s on 16 vCPUs (AMD EPYC)."]}